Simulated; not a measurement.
{"property": "the formation energy and dipole of a step, from a vicinal face", "crystal": "fcc Cu", "terrace": "(110)", "step": "the step along [001]", "vicinal_face": "(210)", "PBEsol_sizes_ang": {"terraces' width": 3.79, "step's period": 3.57, "step's height": 1.26}, "series": ["The step along [001] on Cu(110), by the terraces' width", "The step along [001] between (110) terraces, on the (210) faces of fcc crystals, by the crystal"], "method": "Plane-wave PAW DFT in VASP 6.6.1, in r²SCAN+rVV10, PBEsol, RPBE and LDA, with the dataset Cu (made for PBE), a cutoff of 400 eV and 0.3 eV of first-order Methfessel–Paxton smearing, from which the energies are extrapolated to none. In rVV10, b is 11.95. PBEsol relaxed the atoms, keeping their symmetry, until no force passed 0.009 eV/Å, with rough real-space projectors and 60 k-points in the whole zone. Each method's energy is a single point on that structure, stretched to the method's own bulk lattice, on 280 k-points in PBEsol and as dense a mesh in the others. Each slab's energy includes a small correction for the truncation of its Ewald sum. The runs have no spin. There is no spin–orbit, zero-point or thermal term. No reconstruction was tried, though some real faces and edges have one.", "definitions": "A vicinal face is a regular staircase of terraces and steps, each one layer high. The step's energy is the face's energy less that of its terraces, for each period or length of step, so it includes the steps' interaction at this spacing. The terraces' part is read from a straight line through the energies of relaxed flat slabs of 6 to 21 layers, whose single points have 1188 k-points, at as many Cu atoms for the area projected on the terrace. That fit, and the mean that gives the terrace's work function, weight the thicker slabs more. The dipole is the fall in the work function from the flat terrace's, times the face's area for each period of step and the vacuum's permittivity, and is positive with its positive end outward. Each slab was cut from the bulk crystal with a centre of inversion, so that its two faces are alike, and no atom is held. Lengths are in Å, and atoms are listed from the outermost in. Neighbours are those within 3.03 Å as cut. An atom's move and the mean change in its distances to them are from the slab as cut. Its d centre is the mean energy of its filled d states, relative to the Fermi level.", "known_errors": "This method missed our check against 13 measured step energies, some of which are free energies at high temperature. r²SCAN+rVV10's median error was 17% (PBEsol 11%, LDA 14%, RPBE 41%), within our mark of 20%, but only 61% of clearly different pairs came in the right order, where we asked for 80%. Its eight values on Cu, Ag, Pt and Pb were all within 20%, and two on TiN(100) within 31%. On Nb(110) it was five times the measured value, whose surface probably held oxygen. Its dipoles were 28% under the measured one on Cu(111), and 76% under on Pt(111). In PBEsol tests, steps' energies on Cu(111), Cu(100), Ru(0001), Mo(110) and Ir(111) stayed within ±1.5% in slabs 16 to 24 Å thick. Al's were up to 17% higher at 18 Å than at 24 Å with a denser k-mesh and wider smearing, and their dipoles were up to 3.5 times as large, or of the other sign. From 24 to 36 Å, four of Al's then stayed within ±3%, though their dipoles still moved by 10 to 28%. One on Ir(110) varied by ±9% from 18 to 30 Å, one on Pb(100) by ±10% from 18 to 24 Å, and one on Pb(111) by ±13% from 18 to 36 Å. On wide terraces of Cu and Ag, a k-mesh 1.7 times as dense each way moved them by 1 to 3%. Relaxing in each method moved those on Cu, Ru, Mo and TiN(100) by at most 0.5%. None of 13 steps found a lower structure when shaken in a cell twice as long.", "step_energy_meV_per_period": {"r²SCAN+rVV10": 177, "PBEsol": 165, "RPBE": 122, "LDA": 177}, "step_energy_meV_per_ang": {"r²SCAN+rVV10": 49.5, "PBEsol": 46.4, "RPBE": 33.3, "LDA": 50.1}, "changes_in_PBEsol's_energy_per_period_in_numerical_checks": {"a slab about 13 Å thick in place of 18": "+2 meV (1%)", "a k-mesh about 1.25 times as coarse each way": "-4 meV (2%)", "the two flat slabs of the nearest thicknesses in place of the line through all": "+0 meV (0%)"}, "vicinal_face's_surface_energy_J_per_m2": {"r²SCAN+rVV10": 2.181, "PBEsol": 1.978, "RPBE": 1.363, "LDA": 2.173}, "vicinal_face's_work_function_eV": {"PBEsol": 4.41, "RPBE": 4.12, "LDA": 4.67}, "left_out": "That work function and the dipole aren't given in r²SCAN+rVV10, where the runs met their tolerance on the energy before the densities had settled enough for those.", "change_in_PBEsol's_dipole_on_the_thinner_slab": "+0.001 debye (4%)", "in_PBEsol": {"missing_neighbours_per_period_beyond_the_terraces'": 1.0, "estimate_from_the_terrace's_energy_and_square_roots_of_neighbour_counts_meV_per_period": 195, "fall_in_the_step's_energy_by_relaxation_meV_per_period": 14, "slab": {"face": "(210)", "atoms": {"Cu": 21}, "thickness_in_the_terrace's_layers": 14.0, "cell_ang": [[3.57, 0.0, 0.0], [1.785, 3.991, 0.0], [0.0, 0.0, 28.0]], "upper_face's_atoms_that_lack_neighbours": ["Cu at 0.00 0.01 21.84; 6 neighbours; moved by +0.00 +0.01 -0.14; bonds -2.8%; d centre -2.29 eV", "Cu at 1.78 1.59 21.17; 9 neighbours; moved by +0.00 -0.01 -0.01; bonds -0.8%; d centre -2.57 eV", "Cu at 3.57 3.17 20.42; 11 neighbours; moved by +0.00 -0.02 +0.04; bonds -0.4%; d centre -2.82 eV"]}}, "terrace's_surface_energy_J_per_m2": {"r²SCAN+rVV10": 2.089, "PBEsol": 1.889, "RPBE": 1.301, "LDA": 2.076}, "terrace's_work_function_eV": {"r²SCAN+rVV10": 4.46, "PBEsol": 4.49, "RPBE": 4.19, "LDA": 4.75}, "bulk_lattices_ang": {"r²SCAN+rVV10": {"a": 3.571}, "PBEsol": {"a": 3.57}, "RPBE": {"a": 3.677}, "LDA": {"a": 3.528}}, "run_times": ["r²SCAN+rVV10 fit of a bulk lattice, in VASP (1 atoms): 269 s on 16 vCPUs (AMD EPYC).", "PBEsol fit of a bulk lattice, in VASP (1 atoms): 50 s on 16 vCPUs (AMD EPYC).", "RPBE fit of a bulk lattice, in VASP (1 atoms): 55 s on 16 vCPUs (AMD EPYC).", "LDA fit of a bulk lattice, in VASP (1 atoms): 34 s on 16 vCPUs (AMD EPYC).", "PBEsol relaxation of a slab, in VASP, 18 runs (6 to 21 atoms): 153 to 4,644 s each on 16 vCPUs (AMD EPYC, Intel Xeon).", "r²SCAN+rVV10 single point of a slab, in VASP, 17 runs (6 to 21 atoms): 449 to 6,223 s each on 16 vCPUs (AMD EPYC, Intel Xeon).", "PBEsol single point of a slab, in VASP, 19 runs (6 to 21 atoms): 169 to 3,478 s each on 16 vCPUs (AMD EPYC, Intel Xeon).", "RPBE single point of a slab, in VASP, 17 runs (6 to 21 atoms): 142 to 3,280 s each on 16 vCPUs (AMD EPYC, Intel Xeon).", "LDA single point of a slab, in VASP, 17 runs (6 to 21 atoms): 107 to 4,640 s each on 16 vCPUs (AMD EPYC, Intel Xeon)."]}